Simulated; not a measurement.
{"formula": "Rb3Ga2F9", "space_group": "P6_3/mmc", "property": "band gap", "method": {"name": "HSE06, without phonons or spin–orbit coupling, but for the values that name the coupling", "program": "dft"}, "structure": {"cell": {"a": 6.015, "c": 15.183}, "sites": [["Rb", "2b", 0, 0, 0.25], ["Rb", "4f", "1/3", "2/3", 0.0746], ["Ga", "4f", "1/3", "2/3", 0.658], ["F", "6h", 0.529, 0.058, 0.25], ["F", "12k", 0.1817, 0.3634, 0.5986]], "relaxed_in": "r²SCAN", "starting_structure": "a calculated one from the Alexandria database"}, "values": {"band_gap_eV": 8.32, "gap_type": "direct", "valence_top_at": "Γ", "conduction_bottom_at": "Γ", "least_direct_gap_eV": 8.32, "band_gap_with_spin_orbit_eV": 8.31}, "ground_state": {"method": "r²SCAN", "program": "dft", "energy_above_hull_meV_per_atom": 28, "band_gap_eV": 6.95, "magnetic_order": "none"}, "notes_on_the_results": {"notes": ["The gap with spin–orbit coupling is HSE06's, less the 0.01 eV that the coupling takes from the gap in r²SCAN on this structure."], "on_the_method": {"known_error": "In our tests on 19 halides to which it gave over 6 eV, HSE06 was 2 eV narrower than the measured gap on average."}}, "run_times": {"this_property": ["HSE06 single point with band energies (28 atoms, 18 k-points, bands at 2 k-points): 36 s on 16 vCPUs (Intel Xeon).", "r²SCAN+SOC single point with band energies (28 atoms, 32 k-points, with a search for the band edges over many further k-points): 19 s on 16 vCPUs (Intel Xeon).", "Together these used 15 vCPU-minutes.", "Of these, the runs added for a study of the band edges with spin–orbit coupling (methods run: r²SCAN+SOC) used 5.1 vCPU-minutes.", "A calculation may also rest on runs that weren't added for it."]}}